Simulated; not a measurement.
{"formula": "Sr2InReO6", "space_group": "P2_1/c", "property": "band gap", "method": {"name": "HSE06, without phonons or spin–orbit coupling", "program": "dft", "known_error": "In our one test on a magnet of a 4d or 5d metal HSE06's gap was about 2 eV wider than the measured one, and in 44 magnetic insulators of 3d metals it missed by 0.7 eV on average."}, "notes": ["The least direct gap is taken within one spin.", "HSE06's band edges were sought on its k-mesh, at points where the ground state's bands lie at or near their edges, and where its own levels pointed to a narrower gap. So a place that symmetry doesn't fix is usually taken from those bands, and is only rough.", "Spin–orbit coupling, which is left out, may change this gap.", "Coordinates of k are in the reciprocal axes of the conventional cell.", "The remaining notes are on the crystal's structure and ground state.", "The magnetic orders were compared without spin–orbit coupling, which is strong on Re, and can change which is lowest.", "r²SCAN can choose the wrong magnetic order, or give one to a crystal that really has none."], "caution": "Some of these results are doubtful; see the notes after them.", "structure": {"cell": {"a": 5.714, "b": 5.737, "c": 9.912, "beta": 125.65}, "sites": [["Sr", "4e", 0.2558, 0.0312, 0.7489], ["In", "2a", 0, 0, 0], ["Re", "2d", 0.5, 0, 0.5], ["O", "4e", 0.1964, 0.0126, 0.2628], ["O", "4e", 0.259, 0.7074, 0.0382], ["O", "4e", 0.335, 0.2273, 0.0331]], "relaxed_in": "r²SCAN", "starting_structure": "a calculated one from the Open Quantum Materials Database"}, "values": {"band_gap_eV": 1.31, "gap_type": "indirect", "valence_top_at": "zone-boundary point k = (0.5, 0.5, −1)", "conduction_bottom_at": "zone-boundary point k = (0.5, 0, −1)", "least_direct_gap_eV": 1.47, "least_direct_gap_at": "near k = (0.5, 0.45, −1)", "band_gap_with_spin_orbit_eV": null}, "ground_state": {"method": "r²SCAN", "program": "dft", "energy_above_hull_meV_per_atom": 37, "band_gap_eV": 0.1, "band_gap_with_spin_orbit_eV": 0.11, "magnetic_order": "ferromagnetic"}, "notes_on_the_results": {"notes": ["Both edges belong to the majority spin.", "HSE06 can hold up moments and open a false gap in a compound of a 4d or 5d metal that is really a metal, as many ruthenates and molybdates are.", "HSE06 with spin–orbit coupling isn't set up here for magnets. The change that the coupling makes in r²SCAN would leave a gap of 1.32 eV, but what it does to this partly filled shell there needn't hold in HSE06."]}, "run_times": {"this_property": ["HSE06 single point with band energies (20 atoms, 36 k-points, bands at 9 k-points, spin-polarised): 99 s on 16 vCPUs (AMD EPYC)."]}}